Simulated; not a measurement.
{"formula": "KYbW2O8", "space_group": "C2/c", "property": "a calculation that gave no result", "of": "the optical frequencies, with the atoms that move in each", "method": {"name": "lattice dynamics at Γ, starting from the crystal as relaxed in AM05", "program": "VASP 6.6.1", "in_general": "The harmonic frequencies at the zone centre of the primitive cell are calculated in the ground state's own method and magnetic order, for a metal or an insulator. They leave out the longitudinal shift, anharmonicity and the rest of the zone, so they can't show that a crystal is stable. Against 15 or more crystals' measurements, r²SCAN's and HSE06's highest frequency was typically 2 or 3% off, more if soft. Our DFT code gives the force constants, or VASP the forces on displaced atoms, from which our own scripts take them. The scripts impose the crystal's symmetry and the acoustic sum rule, and find the modes."}, "notes": ["Its times may leave out other runs that it had begun."], "structure": {"cell": {"a": 10.715, "b": 10.344, "c": 7.486, "beta": 130.97}, "sites": [["K", "4e", 0, 0.2041, 0.25], ["Yb", "4e", 0, 0.7726, 0.25], ["W", "8f", 0.1973, 0.4999, 0.7334], ["O", "8f", 0.0202, 0.3912, 0.9667], ["O", "8f", 0.1295, 0.0879, 0.6907], ["O", "8f", 0.1915, 0.4275, 0.4461], ["O", "8f", 0.2175, 0.1559, 0.1216]], "relaxed_in": "AM05", "starting_structure": "a calculated one from the Materials Project"}, "notes_on_the_results": {"notes": ["It was stopped before it finished."]}, "run_times": {"this_calculation": ["VASP, AM05 forces in one displaced cell for Γ phonons, unfinished (24 atoms, 294 k-points, spin-polarised): 4.0 h on 16 vCPUs (Intel Xeon)."]}}